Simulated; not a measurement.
{"property": "formation energy and charge levels of a defect in a 2D semiconductor or insulator", "host": "monolayer WSe₂ (2H)", "formula": "WSe2", "defect": "an adatom of Mo", "symbol": "Mo_ad", "series": ["Adatoms on monolayer WSe₂, with what is put in changing", "Monolayers with Mo as an adatom, with the host changing"], "method": "Plane-wave PAW DFT in our DFT code, on a free-standing monolayer that repeats only in its plane, with no symmetry and no vibrations. r²SCAN+rVV10 made 132 rough relaxations in a cell of 48 sites at one k-point, from different sites, remade bonds, random moves and net spins, and from the lowest neutral shapes among 120 relaxations in the learned potential PET-MAD and in another. r²SCAN+rVV10 relaxed the lowest few at each charge in the main cell of 108 sites at Γ, and HSE06, which has no dispersion here, relaxed the lowest few of those, and each charge's shape at the next. r²SCAN+rVV10 also tried HSE06's lowest. rev-vdW-DF2 relaxed only r²SCAN+rVV10's lowest, or failing that HSE06's. Each of these three functionals has its own lattice, which is held. Forces were brought under 0.025 eV/Å. The charges from −2 to +2 were tried. The screened hybrid is a single point on HSE06's structure. It is r²SCAN with a share of exact exchange that follows the sheet's calculated screening, from 6% at short range to 100% at long range. Spin–orbit coupling is only in the values that name it, which are single points with any moment along the normal. Each listed charge's lowest state in the main cell was tested by our DFT code's search for lower electronic states. A charged cell is corrected to a lone defect by our own form of the dielectric-slab correction (after Komsa and others, Phys. Rev. X 4, 031044), with r²SCAN+rVV10's static polarisabilities and the far atoms' potentials.", "lab_check_and_known_error": "This kind missed its lab check for levels, sites and ionisation energies, and passed it for the type of doping. The levels were measured by tunnelling in Mo and W dichalcogenides on substrates, while these sheets are free, and are themselves uncertain by 0.1 to 0.35 eV. With spin–orbit shifts added, HSE06's one-electron levels missed 21 measured depths by 0.30 eV on average (14% of the gap, against a mark of 10%), mostly by being shallower, and ordered 87% of clearly different pairs rightly. Its charge transition levels missed 12 by 0.29 eV (15%), the screened hybrid's by 0.27 (14%), and both ordered only 55% rightly. HSE06 had the measured type of doping in 24 of 26 cases, and the site, shape or spin in 10 of 14, some of them measured on thicker crystals, and two hosts' ionisation energies missed by 3% on average. Before doubtful measurements were set aside those were 25 of 29, 10 of 15 and, for three hosts, 6%. No formation energy was checked against a measurement. In r²SCAN+rVV10, and mostly in Mo and W dichalcogenides, a cell about twice as large moved formation energies and levels by 0.02 eV on average (under 1% of the mean energy or gap), though a shallow carrier's can move by 0.2. In that functional VASP repeated 49 formation energies to 0.02 eV on average (0.7% of their mean size), and 99 levels to under 0.01 eV (0.3% of the gap). In 59 cases from across this kind, a search with three times the starts found an HSE06 state that was over 0.1 eV lower (4% of a typical gap) at 10 of 195 charges, by up to 0.85 eV, though at none in a Mo or W dichalcogenide.", "definitions": "A defect counts as named while its guests stay near their sites and no other atom leaves its own by most of a bond. Other defects of the same atoms, such as swaps, weren't searched in full. Charge transition levels are thermodynamic, between the lowest shapes and spins found at each charge, and include the weakly screened energy of charging a sheet in vacuum. Of the band gaps, only the screened hybrid's and G₀W₀'s have that energy too, so a level just beyond another method's edge (a negative depth) can be inside a free sheet's gap. The screened hybrid's depths can be a few tenths of an eV too large, as its gap is mostly wider than G₀W₀'s and lacks spin–orbit coupling. A substrate or a dielectric would narrow the gap, and make donors and acceptors shallower. A carrier spreads over the cell if its mean weight on the outer half of the atoms is over 60% of that on all. A charge that is only such a carrier isn't counted, and a method that doesn't hold a charge has no value for its levels. A defect that is positive at mid-gap acts as a donor, and one that is negative as an acceptor, while a neutral one may still be a deep trap. There two charges are given where a level lies within 0.1 eV, and a neutral defect's spread carrier counts as given up. The screening length is 2π times the in-plane polarisability. One-electron levels are Kohn–Sham eigenvalues above that method's valence band, aligned by the far atoms with no charge correction. They're among the ten bands on either side of the last filled one, less those that spread over the cell. Without spin or spin–orbit coupling each holds two electrons. HSE06's solid reservoirs have r²SCAN+rVV10's cells, which are scaled to its own minimum unless they hold layers, chains or molecules. In a limit that is rich in one of the host's elements, the monolayer sets the other's, and no further compound is considered. A method in which the monolayer is unstable against its elements has no such limits. Heights count from the bent sheet, and nearest atoms are in Å from the defect's middle, with z along the normal. Moments are Hirshfeld's. A small v is a vacancy.", "notes": ["In HSE06 and r²SCAN+rVV10 neutral Mo_ad is metastable, since the same atoms are lower as another defect, which is described at the end. No barrier between them was calculated, and no other neutral value is of that form.", "At the charge +2, HSE06 didn't hold a further hole at the defect.", "In HSE06 the level to the charge -1 lies well inside the conduction band, and isn't listed.", "In HSE06 the level to the charge -2 lies well inside the conduction band, and isn't listed."], "host_values": {"lattice_constants_Å": {"HSE06": [3.287], "r²SCAN+rVV10": [3.299], "rev-vdW-DF2": [3.304]}, "bonds_in_HSE06_Å": {"W–Se": [2.52]}, "band_gap_eV": {"HSE06": 2.08, "screened hybrid": 2.58, "r²SCAN+rVV10": 1.7, "rev-vdW-DF2": 1.6, "r²SCAN+rVV10 with spin–orbit coupling": 1.41, "G₀W₀ from r²SCAN, on HSE06's structure": 2.35}, "valence_band_from_the_vacuum_eV": {"HSE06": -5.47, "screened hybrid": -5.77, "r²SCAN+rVV10": -5.34, "rev-vdW-DF2": -5.31, "r²SCAN+rVV10 with spin–orbit coupling": -5.09}, "static_screening_length_in_r²SCAN+rVV10_Å": 44.1, "formation_energy_eV_per_formula_unit": {"HSE06": -1.94, "r²SCAN+rVV10": -1.62, "rev-vdW-DF2": -1.48}}, "formation_energy_when_neutral_eV": {"caution": "Some of these results are doubtful; see the notes after them.", "from bcc Mo": {"HSE06": 4.93, "r²SCAN+rVV10": 5.26, "rev-vdW-DF2": 5.9}, "notes_on_the_results": {"caution": ["At the charge 0 the same atoms were 1.2 eV lower as another defect, in HSE06, which isn't counted."]}}, "energy_released_as_the_free_neutral_atom_joins_the_sheet_eV": {"HSE06": 0.33, "r²SCAN+rVV10": 0.73, "rev-vdW-DF2": 0.86}, "charge_with_the_Fermi_level_at_mid_gap": {"HSE06": "+1 or 0", "screened hybrid": "0", "r²SCAN+rVV10": "0", "rev-vdW-DF2": "0"}, "charges_stable_within_the_gap": {"HSE06": [1, 0], "screened hybrid": [1, 0]}, "charge_transition_levels": [{"transition": "(+1/0)", "caution": "Some of these results are doubtful; see the notes after them.", "from_the_vacuum_eV": {"HSE06": -4.5, "screened hybrid": -4.66, "r²SCAN+rVV10": -4.68, "rev-vdW-DF2": -4.64, "r²SCAN+rVV10 with spin–orbit coupling": -4.68}, "above_the_valence_band_eV": {"HSE06": 0.97, "screened hybrid": 1.11, "r²SCAN+rVV10": 0.67, "rev-vdW-DF2": 0.67, "r²SCAN+rVV10 with spin–orbit coupling": 0.41}, "below_the_conduction_band_eV": {"HSE06": 1.1, "screened hybrid": 1.47, "r²SCAN+rVV10": 1.04, "rev-vdW-DF2": 0.92, "r²SCAN+rVV10 with spin–orbit coupling": 1.0}, "notes_on_the_results": {"caution": ["At the charge 0 the same atoms were 1.2 eV lower as another defect, in HSE06, which isn't counted."]}}], "agreement_of_the_methods": "HSE06, r²SCAN+rVV10 and rev-vdW-DF2 agree on the sign of the formation energy from the elements, and span 0.97 eV, or 16% of the largest. HSE06, screened hybrid, r²SCAN+rVV10 and rev-vdW-DF2 agree on its charge at mid-gap, though a level lies close to there. From the vacuum, the 4 functionals' (+1/0) levels span 0.18 eV, or 9% of HSE06's gap.", "states": [{"charge": 1, "method": "HSE06", "net_spin_μB": 5, "structure": "One Mo lies 1.87 Å beyond the sheet's outer plane of atoms, in line with a site of W along the normal, with 3 Se at 2.70 Å and 1 W at 3.50 Å.", "largest_moments_μB": ["Mo 4.39", "Se 0.09", "Se 0.09", "Se 0.09", "W 0.06"], "Bader_charges_e": ["Mo +0.75"], "one_electron_levels_in_the_gap_eV": {"HSE06": ["1.50: up, empty, 50% on Mo, 25% on W, 24% on Se"], "r²SCAN+rVV10 with spin–orbit coupling": ["0.84: empty", "1.32: empty", "1.39: empty"]}, "charge_correction_eV": 0.89, "nearest_atoms": ["Mo 0.00 0.00 3.55", "Se 0.00 1.96 1.69", "Se 1.69 -0.98 1.69", "Se -1.70 -0.98 1.69", "W 0.00 0.00 0.05"], "next_states_found": [{"higher_by_eV": {"HSE06": 0.14}, "net_spin_μB": 5, "structure": "One Mo lies 2.06 Å beyond the sheet's outer plane of atoms, in a hollow, with 3 Se at 2.81 Å."}]}, {"charge": 0, "method": "HSE06", "net_spin_μB": 6, "structure": "One Mo lies 2.28 Å beyond the sheet's outer plane of atoms, in line with a site of W along the normal, with 3 Se at 2.96 Å.", "largest_moments_μB": ["Mo 5.18", "Se 0.09", "Se 0.09", "Se 0.09", "W 0.09"], "Bader_charges_e": ["Mo +0.29"], "one_electron_levels_in_the_gap_eV": {"HSE06": ["0.19 (×2): up, filled, 67% on Mo, 18% on W, 15% on Se", "1.24: up, filled, 56% on Mo, 23% on Se, 21% on W"], "r²SCAN+rVV10 with spin–orbit coupling": ["0.23 (×2): filled", "0.82: filled"]}, "nearest_atoms": ["Mo 0.00 0.00 3.95", "Se 1.65 -0.95 1.69", "Se 0.00 1.91 1.69", "Se -1.65 -0.95 1.69", "W 0.00 0.00 0.02"], "next_states_found": [{"higher_by_eV": {"HSE06": 0.01}, "net_spin_μB": 6, "structure": "One Mo lies 2.37 Å beyond the sheet's outer plane of atoms, in a hollow, with 3 Se at 3.03 Å."}, {"higher_by_eV": {"HSE06": 0.53}, "net_spin_μB": 4, "structure": "One Mo lies 1.49 Å beyond the sheet's outer plane of atoms, in line with a site of W along the normal, with 3 Se at 2.54 Å and 1 W at 3.00 Å."}]}], "lowest_neutral_shapes_of_the_search": [{"method": "r²SCAN+rVV10, roughly, in the small cell", "above_the_lowest_eV": 0.0, "net_spin_μB": 6, "structure": "One Mo lies 2.11 Å beyond the sheet's outer plane of atoms, in line with a site of W along the normal, with 3 Se at 2.85 Å and 1 W at 3.76 Å."}, {"method": "r²SCAN+rVV10, roughly, in the small cell", "above_the_lowest_eV": 0.03, "net_spin_μB": 6, "structure": "One Mo lies 2.24 Å beyond the sheet's outer plane of atoms, in a hollow, with 3 Se at 2.93 Å."}, {"method": "r²SCAN+rVV10, roughly, in the small cell", "above_the_lowest_eV": 0.46, "net_spin_μB": 4, "structure": "One Mo lies 1.37 Å beyond the sheet's outer plane of atoms, in line with a site of W along the normal, with 3 Se at 2.43 and 2.49 (×2) Å and 1 W at 2.95 Å."}, {"method": "r²SCAN+rVV10, roughly, in the small cell", "above_the_lowest_eV": 0.46, "net_spin_μB": 0, "structure": "One Mo lies 1.60 Å from the sheet's middle plane, in a hollow, with 3 W at 2.32 and 2.92 (×2) Å and 4 Se at 2.38 (×2), 2.65 and 2.69 Å. Of the host's atoms, these have drawn apart: Se–W from 2.53 to 3.66 Å and Se–W from 2.53 to 3.67 Å."}], "the_same_neutral_atoms_as_another_defect": {"lower_by_eV": {"HSE06": 1.2, "r²SCAN+rVV10": 1.57}, "method": "HSE06", "net_spin_μB": 0, "structure": "One Se lies 2.14 Å outwards and 0.42 Å sideways from a site of Se, with 1 Mo at 2.26 Å. From it, that site's other neighbours are 3 W at 3.96 and 4.46 (×2) Å. One Mo lies 0.19 Å outwards and 0.74 Å sideways from a site of Se, with 3 Se at 2.26 and 2.61 (×2) Å and 4 W at 2.59 (×2), 3.04 and 3.54 Å."}, "run_times": ["r²SCAN+rVV10 single point in our DFT code (48 atoms): 18 s on 4 vCPUs (AMD EPYC).", "r²SCAN+rVV10 rough relaxations of the search, up to eight in turn, in our DFT code, 24 runs (49 atoms): 71 to 21,450 s each on 4 vCPUs (AMD EPYC, Intel Xeon).", "relaxations with a learned potential, and not DFT (49 atoms): 11 s on one shared H100.", "relaxations with the learned potential PET-MAD, and not DFT (49 atoms): 137 s on 16 vCPUs (AMD EPYC).", "r²SCAN+rVV10 single point in our DFT code, 6 runs (108 to 109 atoms): 36 to 205 s each on 16 vCPUs (AMD EPYC, Intel Xeon).", "r²SCAN+rVV10 relaxation in our DFT code, 19 runs (109 atoms): 64 to 886 s each on 16 vCPUs (AMD EPYC, Intel Xeon).", "HSE06 single point in our DFT code (108 atoms): 14 s on one H200.", "HSE06 relaxation in our DFT code, 14 runs (109 atoms): 13 to 25 s each on one H200.", "HSE06 relaxation in our DFT code, 2 runs (109 atoms): 724 to 1,285 s each on 16 vCPUs (AMD EPYC, Intel Xeon).", "r²SCAN+rVV10 search for a lower electronic state in our DFT code, 6 runs (109 atoms): 195 to 741 s each on 16 vCPUs (AMD EPYC, Intel Xeon).", "HSE06 search for a lower electronic state in our DFT code, 4 runs (109 atoms): 34 to 52 s each on one H200.", "HSE06 relaxation in our DFT code (109 atoms): 34 s on one H100.", "screened hybrid single point in our DFT code (108 atoms): 24 s on one H100.", "screened hybrid single point with a search for a lower electronic state in our DFT code, 3 runs (109 atoms): 87 to 113 s each on one H200.", "rev-vdW-DF2 single point in our DFT code (108 atoms): 27 s on 16 vCPUs (AMD EPYC).", "rev-vdW-DF2 relaxation with a search for a lower electronic state in our DFT code, 4 runs (109 atoms): 133 to 189 s each on 16 vCPUs (AMD EPYC, Intel Xeon).", "r²SCAN+rVV10 spin–orbit single point in our DFT code (108 atoms): 14 s on one H100.", "r²SCAN+rVV10 spin–orbit single point with a search for a lower electronic state in our DFT code, 3 runs (109 atoms): 34 to 53 s each on one H200.", "HSE06 search for a lower electronic state in our DFT code, 3 runs (109 atoms): 38 to 69 s each on one H100.", "screened hybrid single point with a search for a lower electronic state in our DFT code (109 atoms): 135 s on one H100.", "r²SCAN+rVV10 spin–orbit single point with a search for a lower electronic state in our DFT code (109 atoms): 46 s on one H100."]}